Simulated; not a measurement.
{"formula": "CaBr2·4H2O", "space_group": "P-1", "property": "refractive index and optical absorption", "method": {"name": "r²SCAN+rVV10 by independent particles, moved to HSE06's gap, without excitons, local fields, phonons or spin–orbit coupling", "program": "dft", "known_error": "In our tests on 54 crystals with direct gaps over 1.2 eV, it missed the refractive index measured below the gap by 3% on average, while Abbe numbers were about a quarter too high, and absorption near the edge was often only half the measured."}, "notes": ["Local fields would lower the index and the absorption most for light polarised perpendicular to its chains.", "The remaining notes are on the crystal's structure and ground state.", "The gap in r²SCAN+rVV10 is typically 20 to 30% too narrow, by our tests."], "caution": "Some of these results are doubtful; see the notes after them.", "values": {"refractive_index_at_long_wavelengths": 1.67, "electronic_permittivity": 2.78, "refractive_index_at_589_nm": 1.69, "refractive_index_at_589_nm_by_polarisation": {"at 41° from a": 1.66, "at 38° from c": 1.7, "at 45° from b": 1.71}, "birefringence_at_long_wavelengths": 0.049, "birefringence_at_589_nm": 0.053, "abbe_number": 45, "onset_of_direct_absorption_at_1_per_μm_eV": 5.88, "onset_above_band_gap_eV": 0.09, "onset_of_direct_absorption_at_10_per_μm_eV": 6.81, "direct_absorption_at_589_nm_per_μm": 0, "efficiency_of_an_ideal_solar_cell_0.5_μm_thick_by_direct_absorption_percent": 0.0}, "structure": {"cell": {"a": 6.371, "b": 6.756, "c": 8.461, "alpha": 94.75, "beta": 95.11, "gamma": 109.59}, "sites": [["Ca", "2i", 0.0013, 0.3839, 0.2499], ["O", "2i", 0.174, 0.6773, 0.4784], ["O", "2i", 0.2192, 0.977, 0.778], ["O", "2i", 0.2589, 0.2777, 0.0859], ["O", "2i", 0.3018, 0.4857, 0.7859], ["H", "2i", 0.1753, 0.8118, 0.4435], ["H", "2i", 0.2173, 0.0465, 0.6816], ["H", "2i", 0.2414, 0.3044, 0.9747], ["H", "2i", 0.2369, 0.1271, 0.0825], ["H", "2i", 0.324, 0.4078, 0.6899], ["H", "2i", 0.3349, 0.7004, 0.5021], ["H", "2i", 0.3765, 0.0326, 0.8248], ["H", "2i", 0.4531, 0.578, 0.834], ["Br", "2i", 0.2448, 0.7672, 0.1007], ["Br", "2i", 0.2877, 0.2035, 0.4533]], "relaxed_in": "r²SCAN+rVV10", "starting_structure": "a guess, made by putting other elements into another crystal's structure, and relaxing or resizing it with learned potentials"}, "ground_state": {"method": "r²SCAN+rVV10", "program": "dft", "energy_above_hull_meV_per_atom": 0, "magnetic_order": "none"}, "notes_on_the_results": {"notes": ["Every transition is moved up by 0.75 eV, which makes the least direct gap 5.79 eV, as in HSE06. That is also its band gap.", "The transition across r²SCAN+rVV10's least direct gap, at Γ, is allowed: its Kane energy 2|p|²/m is 2.26 eV, as a mean over polarisations.", "Some polarisation reaches 1 per μm at 5.80 eV, and at 6.21 eV all of them do, a spread of 0.40 eV. The first polarisation lies at 41° from b and the last at 46° from c, 87° apart.", "Up to 13 eV, the mean ε₂, smoothed by 0.1 eV, has a peak of 3.9 at 8.4 eV.", "Spin–orbit coupling, which is left out, narrows the band gap by 0.07 eV, and may move the onsets by as much.", "The onsets share the error of HSE06's gap. In our tests on crystals other than halides to which it gave 4 to 6 eV, HSE06 missed 14 measured band gaps by 0.4 eV on average, nearly always too narrow, and 28 edges of absorption by as much, either way."]}, "run_times": {"this_property": ["HSE06 single point with band energies (30 atoms, 18 k-points, bands at 7 k-points): 25 s on 16 vCPUs (Intel Xeon).", "r²SCAN+rVV10 single point with independent-particle optics (30 atoms, 60 k-points, 145 bands, k·p interpolation between the k-points): 46 s on 16 vCPUs (Intel Xeon).", "r²SCAN+rVV10 single point with independent-particle optics (30 atoms, 60 k-points, 1 k-point for the optics, 62 empty bands): 20 s on 16 vCPUs (Intel Xeon).", "Together these used 24 vCPU-minutes."]}}